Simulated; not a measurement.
{"formula": "Ba3CaMg", "space_group": "Pm-3m", "property": "magnetic ground state among collinear orders", "method": {"name": "r²SCAN", "program": "dft", "known_error": "On metals with no moment on V to Ni or in an f shell in our tests, it told rightly whether a magnet has a net moment or is an antiferromagnet in 4 of 7, gave moments to 7 of 18 that have no magnetic order, and made weak magnets' moments several times too large. Its competing phases and elements may have used any of our builds. Put on one zero, their energies agreed within 0.13 meV per atom in nine of ten, but about one magnetic run in fifty ended in another state."}, "notes": ["The moments are spins alone, and a site's is that within a sphere whose radius is about 0.4 of its atom's shortest bond.", "A label such as Ba1 counts that element's sites, in the structure's order.", "The polarisation is averaged over about 0.1 eV."], "caution": "Some of these results are doubtful; see the notes after them.", "values": {"magnetic_order": "ferromagnetic", "kind_of_order_is_decided_in_this_method": true, "net_moment_μB_per_formula_unit": 0.37, "magnetisation_T": 0.017, "site_moments_μB": {"Ba1": 0.41, "Ca": 0.09, "Mg": -0.15}, "spin_polarisation_at_fermi_level_percent": 25, "list_of_orders_from_another_structure_or_filling": [{"order": "parallel spins", "energy_meV_per_magnetic_atom": 0}, {"order": "spins opposed in all of the Ba1–Mg pairs at 6.50 Å (0.2 μB on Ba)", "energy_meV_per_magnetic_atom": 45}, {"order": "no moments", "energy_meV_per_magnetic_atom": 157}, {"order": "the ground state's order", "energy_meV_per_magnetic_atom": 181}]}, "structure": {"cell": {"a": 9.195}, "sites": [["Ba", "1a", 0, 0, 0], ["Ba", "8g", 0.2716, 0.2716, 0.2716], ["Ca", "3d", 0.5, 0, 0], ["Mg", "3c", 0, 0.5, 0.5]], "relaxed_in": "r²SCAN", "starting_structure": "a calculated one from the Alexandria database"}, "ground_state": {"method": "r²SCAN", "program": "dft", "energy_above_hull_meV_per_atom": 75}, "notes_on_the_results": {"notes": ["By their coarse meshes of k-points, the list's energies can be several meV off.", "The runs in the list of orders had another structure, spin state or filling of the orbitals than the ground state, so their energies don't measure the coupling of its spins.", "DFT often gives a metal weak moments that the real one lacks, so this one's may not be real.", "This is the lowest state found from six collinear starts. The list's distances and energies, per magnetic atom, are from rougher runs with fewer k-points, on the structure relaxed from parallel spins. With the two compared states relaxed and with the full k-points, the best other state lies 35 meV per magnetic atom higher. The best other state turns over less often than the simplest orders do, as with two layers up and two down, or unevenly, as with one spin in four. Against parallel spins, the lowest of the simplest lies at +126 meV per magnetic atom with the full k-points. The list leaves out further states, from +142 up. The atoms that count as magnetic here are 1/9 of the Ba."]}}